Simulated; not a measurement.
{"formula": "InSnS2", "space_group": "P-1", "property": "electric field gradients and quadrupole couplings", "method": {"name": "r²SCAN+rVV10", "program": "dft", "known_error": "In our tests on 74 crystals, 83 quadrupole couplings of various elements lay typically 10% from the measured ones, and within 25% four times in five, though small ones can be far off."}, "notes": ["The gradients are for atoms at rest. Vzz is the tensor's principal value of largest size. A coupling is the size of eQVzz/h, for the isotope's tabulated quadrupole moment Q (Stone, IAEA, INDC(NDS)-0833, 2021). A site's number counts its element's sites in the structure's order.", "Spin–orbit coupling is left out, which can move the gradients at and beside In and Sn. In our tests it moved some heavy elements' by next to nothing, and Bi's in Bi₂Se₃ by over half."], "caution": "Some of these results are doubtful; see the notes after them.", "structure": {"cell": {"a": 7.125, "b": 9.137, "c": 14.756, "alpha": 72.52, "beta": 70.9, "gamma": 65.81}, "sites": [["In", "2i", -0.0049, 0.3183, 0.3744], ["In", "2i", 0.298, 0.549, 0.1181], ["In", "2i", 0.4153, 0.9566, 0.1148], ["In", "2i", 0.4158, 0.2215, 0.3841], ["Sn", "2i", 0.039, 0.1067, 0.6236], ["Sn", "2i", 0.2513, 0.9244, 0.8804], ["Sn", "2i", 0.1117, 0.6355, 0.8761], ["Sn", "2i", 0.462, 0.6776, 0.3862], ["S", "2i", 0.1174, 0.1028, 0.2503], ["S", "2i", 0.0684, 0.4599, 0.7804], ["S", "2i", 0.1334, 0.8621, 0.0949], ["S", "2i", 0.2693, 0.8451, 0.5398], ["S", "2i", 0.2546, 0.4738, 0.5143], ["S", "2i", 0.3491, 0.3744, 0.0042], ["S", "2i", 0.5093, 0.4411, 0.244], ["S", "2i", 0.3584, 0.0449, 0.6856]], "relaxed_in": "r²SCAN+rVV10", "starting_structure": "a calculated one from the Alexandria database"}, "values": {"sites": {"In1": {"Vzz_1e21_V_per_m2": -8.58, "asymmetry": 0.45, "Vzz_axis": "at 56° to its shortest bond (to S)", "isotope": "115In", "quadrupole_coupling_size_MHz": 160, "highest_NQR_line_MHz": 26.3}, "In2": {"Vzz_1e21_V_per_m2": 5.07, "asymmetry": 0.95, "Vzz_axis": "at 56° to its shortest bond (to S)", "isotope": "115In", "quadrupole_coupling_size_MHz": 94.6, "highest_NQR_line_MHz": 14.5}, "In3": {"Vzz_1e21_V_per_m2": 22.7, "asymmetry": 0.67, "Vzz_axis": "at 83° to its shortest bond (to S)", "isotope": "115In", "quadrupole_coupling_size_MHz": 423, "highest_NQR_line_MHz": 67.8}, "In4": {"Vzz_1e21_V_per_m2": -14.7, "asymmetry": 0.5, "Vzz_axis": "at 70° to its shortest bond (to S)", "isotope": "115In", "quadrupole_coupling_size_MHz": 274, "highest_NQR_line_MHz": 44.7}, "Sn1": {"Vzz_1e21_V_per_m2": -18.3, "asymmetry": 0.98}, "Sn2": {"Vzz_1e21_V_per_m2": -6.96, "asymmetry": 0.79}, "Sn3": {"Vzz_1e21_V_per_m2": -15.0, "asymmetry": 0.27}, "Sn4": {"Vzz_1e21_V_per_m2": -20.8, "asymmetry": 0.46}, "S1": {"Vzz_1e21_V_per_m2": -5.39, "asymmetry": 0.49, "isotope": "33S", "quadrupole_coupling_size_MHz": 9.04, "highest_NQR_line_MHz": 4.7}, "S2": {"Vzz_1e21_V_per_m2": -5.33, "asymmetry": 0.46, "isotope": "33S", "quadrupole_coupling_size_MHz": 8.94, "highest_NQR_line_MHz": 4.63}, "S3": {"Vzz_1e21_V_per_m2": -7.5, "asymmetry": 0.49, "isotope": "33S", "quadrupole_coupling_size_MHz": 12.6, "highest_NQR_line_MHz": 6.54}, "S4": {"Vzz_1e21_V_per_m2": -5.0, "asymmetry": 0.32, "isotope": "33S", "quadrupole_coupling_size_MHz": 8.4, "highest_NQR_line_MHz": 4.27}, "S5": {"Vzz_1e21_V_per_m2": -4.11, "asymmetry": 0.17, "isotope": "33S", "quadrupole_coupling_size_MHz": 6.89, "highest_NQR_line_MHz": 3.46}, "S6": {"Vzz_1e21_V_per_m2": 4.48, "asymmetry": 0.54, "isotope": "33S", "quadrupole_coupling_size_MHz": 7.51, "highest_NQR_line_MHz": 3.94}, "S7": {"Vzz_1e21_V_per_m2": -5.97, "asymmetry": 0.48, "isotope": "33S", "quadrupole_coupling_size_MHz": 10.0, "highest_NQR_line_MHz": 5.2}, "S8": {"Vzz_1e21_V_per_m2": -3.49, "asymmetry": 0.97, "isotope": "33S", "quadrupole_coupling_size_MHz": 5.85, "highest_NQR_line_MHz": 3.36}}}, "ground_state": {"method": "r²SCAN+rVV10", "program": "dft", "energy_above_hull_meV_per_atom": 122, "magnetic_order": "none"}, "notes_on_the_results": {"notes": ["By Löwdin's projections, In1's p orbital along the axis of Vzz holds 0.63 electrons, and the two across it 0.49 each on average; In3's p orbital along the axis of Vzz holds 0.31 electrons, and the two across it 0.54 each on average; In4's p orbital along the axis of Vzz holds 0.66 electrons, and the two across it 0.46 each on average. These counts move charge from anions to cations, so they compare only between sites with like neighbours, and to about 0.03 electron. In our tests such counts followed large changes of a gradient, but not always those of about 10%.", "Where the asymmetry is near 1, Vzz's sign and axis say little.", "The remaining notes are on the crystal's structure and ground state.", "The crystal's relaxation moved far from the starting structure.", "At its size, the gap in r²SCAN+rVV10 is typically 20 to 40% too narrow, by our tests, and can be under half the real one."]}, "run_times": {"this_property": ["r²SCAN+rVV10 single point with electric field gradients (32 atoms, 64 k-points): 30 s on 16 vCPUs (AMD EPYC).", "r²SCAN+rVV10 single point (32 atoms, 64 k-points): 69 s on 16 vCPUs (AMD EPYC).", "Together these used 26 vCPU-minutes."]}}